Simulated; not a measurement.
{"material": "Cd(0001) on SrO(001) (rock salt structure)", "family": "metal films on oxides and halides", "design": {"metal": "Cd(0001)", "substrate": "SrO(001)"}, "interface": "Cd(0001) on SrO(001) (rock salt structure)", "metal_structure": "hcp", "model": "A clean film on a clean face, at 0 K. It is strained to a common cell with at least six of its atoms to a layer, and never to a smaller one or a multiple of that, even where the two lattices match, so it usually meets the face at many different sites. The work of adhesion is the work to part them, or twice the metal's surface energy if that is less. The contact angle follows from it by the Young–Dupré equation.", "method": "r²SCAN+rVV10 with PAW, in the DFT code. The learned potential PET-MAD searched for the face's reconstruction and the film's placing, and DFT relaxed the lowest that it found, with the ceramic's lower half held and the film's outer layers rigid. There is no dipole correction. Each material's crystal, the ceramic's surface energy and the metal's were calculated once beforehand, and aren't among this design's timed runs. The crystals are from the DFT code, and a surface energy whose method isn't given above is from the DFT code.", "check_against_measurements": {"summary": "The work of adhesion was compared with published wetting, mostly read at second hand (Harding 1970, Ogino 1973, Li 1992, Gladkikh 2015, and others). Nearly all is of liquid drops, whose works were divided by 0.78, the median ratio of the liquids' measured tensions to the calculated surface energies. On 46 pairs, changes were 0.73 J/m² off, against 0.84 for predicting none, but changes of substrate alone were no better than predicting none, and Fe, Co and Ni on silica came out about 1 J/m² too low. So the least change is supported only for a change of metal. A single contact angle, fitted to all pairs, does better, at 0.60. Pairs that reacted in the laboratory were left out, though some are allowed here, such as Ti on MgO. The angle was not scored, and the height and the barrier are unchecked. Three pairs that were found later, on Y₂O₃ and BaTiO₃, were missed by 0.4 to 0.6 J/m², and leave those figures nearly as they are. Only 16 of the listed crystals were compared, so the rest are unchecked, as are films of Sb, Bi and compounds.", "properties": {"work of adhesion": {"bar": "missed, with an error in a change of 0.73 J/m² where at most 0.45 was allowed, and 73% of signs right where 80% were needed", "least_change_taken_as_resolved": "0.8 J/m²"}}, "failed": {"a work of adhesion's change between two substrates": "an error in a change of 0.68 J/m², against a bar of 0.45 and 0.60 for predicting no change"}}, "work_of_adhesion_J_per_m2": 0.72, "work_to_part_J_per_m2": 0.72, "work_to_part_before_sides_relax_J_per_m2": 0.97, "work_to_part_by_PET_MAD_J_per_m2": 0.41, "given_back_as_sides_relax_J_per_m2": {"film": 0.19, "ceramic": 0.05}, "contact_angle_degrees": 55, "metal_surface_energy_J_per_m2": 0.46, "ceramic_surface_energy_mean_of_both_faces_J_per_m2": 0.76, "first_layer_above_highest_ceramic_atom_angstrom": 2.98, "first_layer_to_nearest_ceramic_atom": {"Cd–O": {"least_angstrom": 2.43, "mean_angstrom": 3.42, "film_atoms": 14, "film_atoms_near_the_least": 5, "near_means_within_angstrom": 0.35}, "Cd–Sr": {"least_angstrom": 3.31, "mean_angstrom": 3.45, "film_atoms": 14, "film_atoms_near_the_least": 14, "near_means_within_angstrom": 0.35}}, "in_the_top_angstrom_of_a_cell_of_the_bare_face": "1 Sr and 1 O", "area_angstrom2": 105.7, "film_principal_strains": [-0.0004, -0.0106], "angle_as_laid_between_film_shortest_in_plane_bond_and_face_shortest_repeat_degrees": 15.3, "k_mesh": [5, 2, 1], "electron_barrier_with_HSE06_edges_eV": 2.14, "ceramic_HSE06_gap_on_its_mesh_eV": 4.79, "barrier_range_over_the_middle_atoms_eV": 0.45, "barrier_definition": "The bulk's HSE06 conduction edge, lined up on the electrostatic potential at the slab's middle atoms, less the slab's r²SCAN+rVV10 Fermi level. The range is the span of those atoms' line-ups. That span is between single sites of a thin, relaxed slab, and isn't the mean's error. In 173 test designs the innermost atoms alone moved the mean by at most about 0.25 eV.", "structure_relaxed_by_PET_MAD": {"cell_angstrom": [[3.635, 3.635, 0.0], [-14.539, 14.539, 0.0], [0.0, 0.0, 30.464]], "elements": ["O", "O", "O", "O", "O", "O", "O", "O", "Sr", "Sr", "Sr", "Sr", "Sr", "Sr", "Sr", "Sr", "O", "O", "O", "O", "O", "O", "O", "O", "Sr", "Sr", "Sr", "Sr", "Sr", "Sr", "Sr", "Sr", "O", "O", "O", "O", "O", "O", "O", "O", "Sr", "Sr", "Sr", "Sr", "Sr", "Sr", "Sr", "Sr", "O", "O", "O", "O", "O", "O", "O", "O", "Sr", "Sr", "Sr", "Sr", "Sr", "Sr", "Sr", "Sr", "Cd", "Cd", "Cd", "Cd", "Cd", "Cd", "Cd", "Cd", "Cd", "Cd", "Cd", "Cd", "Cd", "Cd", "Cd", "Cd", "Cd", "Cd", "Cd", "Cd", "Cd", "Cd", "Cd", "Cd", "Cd", "Cd", "Cd", "Cd", "Cd", "Cd", "Cd", "Cd", "Cd", "Cd", "Cd", "Cd", "Cd", "Cd", "Cd", "Cd", "Cd", "Cd", "Cd", "Cd", "Cd", "Cd", "Cd", "Cd", "Cd", "Cd", "Cd", "Cd", "Cd", "Cd", "Cd", "Cd"], "positions_angstrom": [[-9.087, 12.721, 5.555], [-9.087, 16.356, 5.555], [-5.452, 9.086, 5.555], [-5.452, 12.721, 5.555], [-1.817, 5.451, 5.555], [-1.817, 9.086, 5.555], [-12.722, 16.356, 5.555], [1.817, 5.451, 5.555], [-7.27, 14.538, 5.5], [-10.904, 14.538, 5.5], [-3.635, 10.904, 5.5], [-7.27, 10.904, 5.5], [-0.0, 7.269, 5.5], [-3.635, 7.269, 5.5], [-10.904, 18.173, 5.5], [-0.0, 3.634, 5.5], [-10.904, 10.904, 8.036], [-10.904, 14.539, 8.036], [-7.27, 7.27, 8.036], [-7.27, 10.904, 8.036], [-3.635, 3.635, 8.036], [-3.635, 7.27, 8.036], [-0.0, 0.0, 8.036], [0.0, 3.635, 8.036], [-9.087, 12.722, 8.036], [-12.722, 12.722, 8.036], [-5.452, 9.087, 8.036], [-9.087, 9.087, 8.036], [-1.817, 5.452, 8.036], [-5.452, 5.452, 8.036], [1.817, 1.817, 8.036], [-1.817, 1.817, 8.036], [-9.099, 12.73, 10.649], [-12.709, 12.703, 10.676], [-5.44, 9.071, 10.651], [-9.087, 9.084, 10.671], [-1.816, 5.448, 10.686], [-5.469, 5.463, 10.674], [1.815, 1.818, 10.686], [-1.817, 1.815, 10.655], [-10.905, 10.901, 10.631], [-10.912, 14.541, 10.642], [-7.272, 7.268, 10.631], [-7.272, 10.901, 10.601], [-3.63, 3.626, 10.627], [-3.631, 7.259, 10.64], [-0.006, 0.002, 10.629], [0.0, 3.632, 10.646], [-10.914, 10.902, 13.217], [-10.879, 14.502, 13.217], [-7.267, 7.254, 13.215], [-7.268, 10.902, 13.032], [-3.628, 3.626, 13.068], [-3.666, 7.291, 13.226], [-14.544, 14.543, 13.072], [0.001, 3.632, 13.266], [-9.04, 12.669, 13.171], [-12.764, 12.758, 13.222], [-5.504, 9.133, 13.172], [-9.087, 9.082, 13.272], [-1.826, 5.454, 13.292], [-5.412, 5.404, 13.216], [-12.711, 16.34, 13.292], [-1.815, 1.816, 13.201], [-2.869, 2.881, 16.421], [0.017, 3.635, 15.728], [-5.049, 5.032, 16.735], [-2.019, 5.673, 16.827], [-7.097, 7.084, 15.678], [-3.966, 7.588, 15.706], [-9.08, 9.069, 16.783], [-6.132, 9.733, 16.626], [-11.067, 11.06, 15.676], [-8.403, 12.009, 16.615], [-13.12, 13.101, 16.748], [-10.559, 14.178, 15.737], [-15.257, 15.27, 16.392], [-12.482, 16.139, 16.83], [-3.185, 4.552, 19.415], [-0.302, 5.329, 19.363], [-5.249, 6.695, 19.281], [-2.412, 7.44, 19.419], [-7.307, 8.722, 19.382], [-4.429, 9.516, 19.179], [-9.409, 10.823, 19.378], [-6.551, 11.58, 19.412], [-11.439, 12.878, 19.28], [-8.618, 13.699, 19.184], [-13.58, 14.944, 19.413], [-10.696, 15.714, 19.42], [-1.094, 2.497, 19.182], [-12.801, 17.83, 19.372], [-2.722, 2.952, 22.178], [0.134, 3.731, 22.178], [-4.799, 5.029, 22.178], [-1.943, 5.808, 22.178], [-6.876, 7.106, 22.178], [-4.02, 7.885, 22.178], [-8.953, 9.183, 22.178], [-6.097, 9.962, 22.178], [-11.03, 11.26, 22.178], [-8.174, 12.039, 22.178], [-13.107, 13.337, 22.178], [-10.251, 14.116, 22.178], [-15.184, 15.414, 22.178], [-12.328, 16.193, 22.178], [-3.154, 4.596, 24.964], [-0.299, 5.375, 24.964], [-5.232, 6.673, 24.964], [-2.376, 7.452, 24.964], [-7.308, 8.75, 24.964], [-4.453, 9.529, 24.964], [-9.386, 10.827, 24.964], [-6.53, 11.606, 24.964], [-11.462, 12.904, 24.964], [-8.607, 13.683, 24.964], [-13.54, 14.981, 24.964], [-10.684, 15.76, 24.964], [-1.078, 2.519, 24.964], [-12.761, 17.837, 24.964]]}, "structure_relaxed_by_DFT": {"cell_angstrom": [[3.635, 3.635, 0.0], [-14.539, 14.539, 0.0], [0.0, 0.0, 30.464]], "elements": ["O", "O", "O", "O", "O", "O", "O", "O", "Sr", "Sr", "Sr", "Sr", "Sr", "Sr", "Sr", "Sr", "O", "O", "O", "O", "O", "O", "O", "O", "Sr", "Sr", "Sr", "Sr", "Sr", "Sr", "Sr", "Sr", "O", "O", "O", "O", "O", "O", "O", "O", "Sr", "Sr", "Sr", "Sr", "Sr", "Sr", "Sr", "Sr", "O", "O", "O", "O", "O", "O", "O", "O", "Sr", "Sr", "Sr", "Sr", "Sr", "Sr", "Sr", "Sr", "Cd", "Cd", "Cd", "Cd", "Cd", "Cd", "Cd", "Cd", "Cd", "Cd", "Cd", "Cd", "Cd", "Cd", "Cd", "Cd", "Cd", "Cd", "Cd", "Cd", "Cd", "Cd", "Cd", "Cd", "Cd", "Cd", "Cd", "Cd", "Cd", "Cd", "Cd", "Cd", "Cd", "Cd", "Cd", "Cd", "Cd", "Cd", "Cd", "Cd", "Cd", "Cd", "Cd", "Cd", "Cd", "Cd", "Cd", "Cd", "Cd", "Cd", "Cd", "Cd", "Cd", "Cd", "Cd", "Cd"], "positions_angstrom": [[-9.087, 12.721, 5.555], [-9.087, 16.356, 5.555], [-5.452, 9.086, 5.555], [-5.452, 12.721, 5.555], [-1.817, 5.451, 5.555], [-1.817, 9.086, 5.555], [-12.722, 16.356, 5.555], [1.817, 5.451, 5.555], [-7.27, 14.538, 5.5], [-10.904, 14.538, 5.5], [-3.635, 10.904, 5.5], [-7.27, 10.904, 5.5], [-0.0, 7.269, 5.5], [-3.635, 7.269, 5.5], [-10.904, 18.173, 5.5], [-0.0, 3.634, 5.5], [-10.904, 10.904, 8.036], [-10.904, 14.539, 8.036], [-7.27, 7.27, 8.036], [-7.27, 10.904, 8.036], [-3.635, 3.635, 8.036], [-3.635, 7.27, 8.036], [0.0, 0.0, 8.036], [0.0, 3.635, 8.036], [-9.087, 12.722, 8.036], [-12.722, 12.722, 8.036], [-5.452, 9.087, 8.036], [-9.087, 9.087, 8.036], [-1.817, 5.452, 8.036], [-5.452, 5.452, 8.036], [1.817, 1.817, 8.036], [-1.817, 1.817, 8.036], [-9.094, 12.736, 10.631], [-12.703, 12.711, 10.658], [-5.435, 9.077, 10.632], [-9.082, 9.09, 10.653], [-1.812, 5.455, 10.667], [-5.461, 5.468, 10.656], [1.822, 1.82, 10.667], [-1.812, 1.82, 10.639], [-10.899, 10.906, 10.614], [-10.905, 14.547, 10.623], [-7.265, 7.273, 10.614], [-7.265, 10.906, 10.574], [-3.624, 3.632, 10.602], [-3.624, 7.266, 10.623], [-0.001, 0.008, 10.602], [0.005, 3.638, 10.628], [-10.905, 10.92, 13.185], [-10.857, 14.506, 13.199], [-7.248, 7.263, 13.185], [-7.261, 10.908, 12.988], [-3.617, 3.631, 13.027], [-3.663, 7.312, 13.198], [-14.54, 14.553, 13.029], [0.011, 3.641, 13.234], [-9.022, 12.67, 13.128], [-12.76, 12.774, 13.178], [-5.5, 9.148, 13.13], [-9.078, 9.091, 13.227], [-1.816, 5.464, 13.242], [-5.396, 5.409, 13.174], [-12.705, 16.354, 13.24], [-1.808, 1.824, 13.165], [-2.844, 2.892, 16.367], [0.029, 3.65, 15.67], [-5.003, 5.03, 16.608], [-2.004, 5.693, 16.678], [-7.079, 7.102, 15.609], [-3.963, 7.62, 15.64], [-9.054, 9.103, 16.648], [-6.126, 9.789, 16.508], [-11.059, 11.082, 15.608], [-8.368, 12.031, 16.504], [-13.126, 13.153, 16.613], [-10.539, 14.197, 15.643], [-15.262, 15.306, 16.357], [-12.467, 16.15, 16.674], [-3.223, 4.543, 19.212], [-0.336, 5.322, 19.2], [-5.298, 6.667, 19.157], [-2.461, 7.424, 19.217], [-7.352, 8.69, 19.193], [-4.486, 9.488, 19.132], [-9.459, 10.797, 19.193], [-6.597, 11.552, 19.184], [-11.484, 12.851, 19.156], [-8.661, 13.662, 19.137], [-13.607, 14.927, 19.213], [-10.726, 15.686, 19.213], [-1.123, 2.488, 19.125], [-12.829, 17.815, 19.198], [-2.763, 2.921, 21.937], [0.093, 3.7, 21.937], [-4.84, 4.998, 21.937], [-1.984, 5.776, 21.937], [-6.917, 7.075, 21.937], [-4.061, 7.854, 21.937], [-8.994, 9.152, 21.937], [-6.138, 9.93, 21.937], [-11.071, 11.229, 21.937], [-8.215, 12.008, 21.937], [-13.148, 13.306, 21.937], [-10.292, 14.084, 21.937], [-15.224, 15.383, 21.937], [-12.369, 16.161, 21.937], [-3.195, 4.565, 24.722], [-0.34, 5.344, 24.722], [-5.272, 6.642, 24.722], [-2.416, 7.421, 24.722], [-7.349, 8.719, 24.722], [-4.493, 9.498, 24.722], [-9.426, 10.796, 24.722], [-6.57, 11.575, 24.722], [-11.503, 12.873, 24.722], [-8.647, 13.652, 24.722], [-13.58, 14.95, 24.722], [-10.724, 15.729, 24.722], [-1.118, 2.488, 24.722], [-12.801, 17.806, 24.722]]}, "run_times": ["search of a film's placings with PET-MAD (120 atoms): 161 s on 16 vCPUs (AMD EPYC).", "r²SCAN+rVV10 relaxation of a slab, 5 runs (56 to 120 atoms): 75 to 463 s each on 16 vCPUs (AMD EPYC).", "r²SCAN+rVV10 relaxation of a joined cell (120 atoms): 1,191 s on 16 vCPUs (Intel Xeon).", "r²SCAN+rVV10 relaxation of a bare slab, 2 runs (64 atoms): 107 to 148 s each on 16 vCPUs (AMD EPYC, Intel Xeon).", "r²SCAN+rVV10 relaxation of a bare film in the DFT code, 2 runs (56 atoms): 227 to 947 s each on 16 vCPUs (Intel Xeon).", "r²SCAN+rVV10 single point of a crystal (2 atoms): 3 s on 16 vCPUs (AMD EPYC).", "HSE06 single point of a crystal (2 atoms): 5 s on 16 vCPUs (AMD EPYC).", "r²SCAN+rVV10 single point of a joined cell (120 atoms): 162 s on 16 vCPUs (Intel Xeon)."]}